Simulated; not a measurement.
{"formula": "La2BiNiO6", "space_group": "P2_1/c", "property": "band gap", "method": {"name": "HSE06, without phonons or spin–orbit coupling", "program": "dft", "known_error": "In our tests on 44 magnetic insulators of 3d metals, HSE06 missed the measured gap, mostly an edge of absorption, by 0.7 eV on average, and was usually too wide."}, "notes": ["Those differ slightly, which adds to the error of any difference between the runs, and can by itself fail a check.", "The least direct gap is taken within one spin.", "Spin–orbit coupling, which is left out, may narrow or close this gap.", "In our tests on 266 insulators with bismuth, it took 0.45 eV off the gap in the median, and up to 1.7.", "HSE06 can hold up moments and open a false gap in a compound that is really a metal, as many with one d electron or a mixed valence are.", "HSE06 with spin–orbit coupling isn't set up here for magnets.", "Coordinates of k are in the reciprocal axes of the conventional cell.", "The remaining notes are on the crystal's structure and ground state.", "r²SCAN+U can choose the wrong magnetic order, or give one to a crystal that really has none."], "caution": "The crystal's structure or ground state is in some doubt; see the notes after the results.", "structure": {"cell": {"a": 5.712, "b": 5.952, "c": 9.93, "beta": 124.21}, "sites": [["La", "4e", 0.2681, 0.0572, 0.7509], ["Bi", "2a", 0, 0, 0], ["Ni", "2d", 0.5, 0, 0.5], ["O", "4e", 0.1491, 0.0422, 0.2607], ["O", "4e", 0.2635, 0.6916, 0.0576], ["O", "4e", 0.3724, 0.2067, 0.0591]], "relaxed_in": "r²SCAN+U (U = 2.4 eV on Ni)", "starting_structure": "a calculated one from the Alexandria database"}, "values": {"band_gap_eV": 0.39, "gap_type": "between opposite spins", "valence_top_at": "zone-boundary point k = (0, 0.5, 0.5)", "conduction_bottom_at": "Γ", "least_direct_gap_eV": 1.29, "least_direct_gap_at": "Γ", "band_gap_with_spin_orbit_eV": null, "sizes_of_the_largest_moments_within_atomic_spheres_μB": {"Ni": 1.65, "Bi": 0.12}}, "ground_state": {"method": "r²SCAN+U", "program": "dft", "energy_above_hull_meV_per_atom": 100, "band_gap_eV": 0.0, "band_gap_with_spin_orbit_eV": 0.0, "magnetic_order": "ferromagnetic"}, "notes_on_the_results": {"notes": ["The valence top is in the minority spin, and the conduction bottom in the other.", "The remaining notes are on the crystal's structure and ground state.", "The crystal comes out as a metal with its U, which suits insulators: a U favours moments, and an order of charges or orbitals that would open a gap can be missed."]}, "run_times": {"this_property": ["HSE06 single point with band energies, 2 runs (20 atoms, 60 k-points, spin-polarised): 2.4 min (bands at 6 k-points) and 2.8 min (bands at 5 k-points) on 16 vCPUs (AMD EPYC).", "PBEsol+U single point, 2 runs (20 atoms, 12 k-points, spin-polarised): 12 to 14 s each on 4 vCPUs (AMD EPYC).", "PBEsol+U search for the lowest filling of the orbitals (20 atoms, 12 k-points, spin-polarised, light settings): 30 s on 4 vCPUs (AMD EPYC).", "HSE06 single point with band energies (20 atoms, 60 k-points, bands at 6 k-points, spin-polarised): 17 min on 16 vCPUs (AMD EPYC).", "Together these used 5.9 vCPU-hours."]}}